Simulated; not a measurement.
{"material": "amorphous Hf₀.₉Sc₀.₁O₁.₉₅ on AlGaAs₂", "family": "amorphous insulators on silicon, germanium and other cubic channels", "design": {"channel": "AlGaAs2", "host": "Hf", "guest": "Sc", "share": 0.1, "nitrogen": 0}, "what": "one periodic stack of amorphous Hf₀.₉Sc₀.₁O₁.₉₅ and AlGaAs₂(001), with two interfaces", "formula": "Al24Ga24Hf39Sc4As40O96", "method": "A stack is periodic, with two abrupt interfaces on AlGaAs₂(001), and has no native oxide, interlayer, hydrogen or fixed charge. Both of the channel's faces end in Al and Ga. The insulator has just enough extra anions to take the electrons of the faces' cut bonds. The channel is an unstrained, ordered cell of eight atoms, and not a random alloy. The insulator was melted and quenched between the faces by the learned potential PET-MAD, with every mass set to 25 u, under restraints that keep the channel whole, its back bonds free of anions, the anions apart and the film unpolarised. Then r²SCAN relaxed it for up to about eight steps at one k-point, with the channel's inner planes held, and lined up the two sides by the potentials at their atoms. The insulator's edges are medians over 6 cells of the glass alone, which PET-MAD quenched and r²SCAN relaxed. They are from PBE0 with 1/ε∞ of exact exchange, in one snapshot of PET-MAD's zero-point and 300 K vibrations. The channel's edges are HSE06's at r²SCAN's lattice, with the valence edge raised as spin–orbit coupling raises r²SCAN's. The code is our DFT code, but for the channel's lattice and spin–orbit shift and the glass's ε∞, which are VASP's.", "check_against_measurements": {"summary": "This method failed its check, against internal photoemission from one group on 12 channels and photoemission from seven groups on silicon. Between channels, a change in the insulator's conduction edge over the channel's valence edge was 0.68 eV off (root mean square), where 0.5 was allowed and predicting no change gives 0.70. A change of insulator was 0.69 eV off for electrons, against 0.64, and 0.87 for holes, against 0.92. Without silica, both were about twice as far off as predicting no change. Against internal photoemission, the conduction edges of insulators other than silica lay 0.5 eV too low on silicon, on average, and 0.5 eV too high on germanium. Barriers for holes were 0.7 eV too high on average, and Al₂O₃'s and HfO₂'s on silicon 0.9 to 2.3 eV too high. Nine of the alloy channels weren't compared, SiGe among them. The channel's gap, which the barrier for electrons subtracts, is unchecked, as are the density, the permittivity and the bonds.", "properties": {}}, "caveats": ["The potential feels no long-range field, and it sets where the ions near the interface end up, and so the interface's dipole. Melting eight pairs again in r²SCAN moved their mean barriers by up to 0.7 eV, and the standard errors leave that out.", "A stack has a gap if r²SCAN gives it over 0.3 eV at its one k-point. The others are averaged in, and the mean is unsound if they are the majority.", "By our own rule, a cell is partly crystallised if its cations' strongest Bragg peak is over half a perfect crystal's. Glassy ones have 0.15 to 0.4 of it, and some lie between.", "The hybrid's gaps of these glasses can miss those of real films by about 2 eV either way. Silica's is 9.9 eV against a measured 8.9 (Afanas'ev and Stesmans, 2000)."], "this_stack": {"electron_barrier_ev": 1.327, "hole_barrier_ev": 2.998, "r2scan_gap_at_one_k_point_ev": 1.877}, "mean_of_all_stacks": {"electron_barrier_ev": 1.305, "hole_barrier_ev": 3.021, "percent_with_a_gap": 100.0}, "partly_crystallised": false, "strongest_bragg_peak_of_the_cations": 0.272, "mean_atom_of_the_channel_faces": {"bonds_to_insulator_anions": 2.062, "bonds_to_insulator_cations": 0.0, "bonds_along_the_face": 0.0, "share_with_under_four_bonds": 0.062}, "largest_force_left_ev_angstrom": 0.086, "quench_ps": 13.8, "structure_from_learned_potential": {"lattice_angstrom": [[11.347, 0.0, 0.0], [0.0, 11.347, 0.0], [0.0, 0.0, 30.367]], "sites_fractional": [["Al", 0.9986, 0.0848, 0.5008], ["Ga", 0.2375, 0.2161, 0.4646], ["Al", 0.9821, 0.4748, 0.4752], ["Ga", 0.2557, 0.7694, 0.4539], ["Al", 0.4539, 0.9723, 0.4762], ["Ga", 0.7631, 0.2708, 0.4604], ["Al", 0.5362, 0.5294, 0.4652], ["Ga", 0.7264, 0.7188, 0.4517], ["As", 0.1229, 0.3709, 0.4246], ["As", 0.3768, 0.1101, 0.4193], ["As", 0.1084, 0.8907, 0.4215], ["As", 0.3902, 0.6291, 0.4183], ["As", 0.6213, 0.3785, 0.4178], ["As", 0.8858, 0.1203, 0.4278], ["As", 0.6125, 0.879, 0.424], ["As", 0.8903, 0.6181, 0.4211], ["Al", 0.001, 0.2484, 0.3758], ["Ga", 0.2427, 0.9931, 0.3735], ["Al", 0.0076, 0.7554, 0.3741], ["Ga", 0.2511, 0.4989, 0.3765], ["Al", 0.4957, 0.2455, 0.3739], ["Ga", 0.752, 0.9998, 0.3773], ["Al", 0.5039, 0.7536, 0.3713], ["Ga", 0.7531, 0.5005, 0.3726], ["As", 0.1246, 0.125, 0.327], ["As", 0.3754, 0.375, 0.327], ["As", 0.1246, 0.625, 0.327], ["As", 0.3754, 0.875, 0.327], ["As", 0.6246, 0.125, 0.327], ["As", 0.8754, 0.375, 0.327], ["As", 0.6246, 0.625, 0.327], ["As", 0.8754, 0.875, 0.327], ["Al", 0.0, 0.0, 0.2803], ["Ga", 0.25, 0.25, 0.2803], ["Al", 0.0, 0.5, 0.2803], ["Ga", 0.25, 0.75, 0.2803], ["Al", 0.5, 0.0, 0.2803], ["Ga", 0.75, 0.25, 0.2803], ["Al", 0.5, 0.5, 0.2803], ["Ga", 0.75, 0.75, 0.2803], ["As", 0.1246, 0.375, 0.2335], ["As", 0.3754, 0.125, 0.2335], ["As", 0.1246, 0.875, 0.2335], ["As", 0.3754, 0.625, 0.2335], ["As", 0.6246, 0.375, 0.2335], ["As", 0.8754, 0.125, 0.2335], ["As", 0.6246, 0.875, 0.2335], ["As", 0.8754, 0.625, 0.2335], ["Al", 0.0, 0.25, 0.1868], ["Ga", 0.25, 0.0, 0.1868], ["Al", 0.0, 0.75, 0.1868], ["Ga", 0.25, 0.5, 0.1868], ["Al", 0.5, 0.25, 0.1868], ["Ga", 0.75, 0.0, 0.1868], ["Al", 0.5, 0.75, 0.1868], ["Ga", 0.75, 0.5, 0.1868], ["As", 0.1246, 0.125, 0.1401], ["As", 0.3754, 0.375, 0.1401], ["As", 0.1246, 0.625, 0.1401], ["As", 0.3754, 0.875, 0.1401], ["As", 0.6246, 0.125, 0.1401], ["As", 0.8754, 0.375, 0.1401], ["As", 0.6246, 0.625, 0.1401], ["As", 0.8754, 0.875, 0.1401], ["Al", 0.001, 0.0015, 0.0919], ["Ga", 0.2462, 0.2579, 0.0905], ["Al", 0.9955, 0.504, 0.0913], ["Ga", 0.2511, 0.7466, 0.089], ["Al", 0.4934, 0.0032, 0.0937], ["Ga", 0.7546, 0.2511, 0.0946], ["Al", 0.4952, 0.4966, 0.0914], ["Ga", 0.7493, 0.7489, 0.0959], ["As", 0.1097, 0.3766, 0.0414], ["As", 0.3831, 0.1388, 0.0446], ["As", 0.1328, 0.8861, 0.0404], ["As", 0.3632, 0.6076, 0.0406], ["As", 0.627, 0.3676, 0.0482], ["As", 0.8673, 0.1228, 0.0469], ["As", 0.6084, 0.8586, 0.0534], ["As", 0.8705, 0.6353, 0.0444], ["Al", 0.0184, 0.2115, 0.9988], ["Ga", 0.2545, 0.0357, 0.994], ["Al", 0.9552, 0.8097, 0.0045], ["Ga", 0.2144, 0.5, 0.9842], ["Al", 0.5331, 0.2325, 0.9939], ["Ga", 0.7177, 0.9935, 0.0083], ["Al", 0.5149, 0.7182, 0.0], ["Ga", 0.7221, 0.5166, 0.0027], ["Hf", 0.561, 0.4725, 0.9212], ["O", 0.7957, 0.2459, 0.8746], ["O", 0.2345, 0.4036, 0.8364], ["O", 0.3636, 0.3978, 0.6963], ["O", 0.5809, 0.0193, 0.7311], ["Hf", 0.2935, 0.4779, 0.6393], ["O", 0.9798, 0.4917, 0.948], ["O", 0.1931, 0.317, 0.7662], ["Hf", 0.373, 0.7911, 0.6855], ["O", 0.7316, 0.4383, 0.9457], ["Hf", 0.6561, 0.8349, 0.7354], ["O", 0.8854, 0.5175, 0.8709], ["Hf", 0.8729, 0.6124, 0.8156], ["O", 0.823, 0.9144, 0.7527], ["O", 0.3125, 0.6782, 0.8495], ["O", 0.5312, 0.8651, 0.7882], ["O", 0.9872, 0.6793, 0.6753], ["O", 0.6593, 0.8791, 0.9536], ["O", 0.7485, 0.9702, 0.5744], ["O", 0.291, 0.5044, 0.5691], ["Hf", 0.1627, 0.6028, 0.5444], ["Sc", 0.1442, 0.2485, 0.9147], ["Hf", 0.6378, 0.1875, 0.7232], ["Hf", 0.8761, 0.3767, 0.9139], ["O", 0.6491, 0.6196, 0.49], ["O", 0.3303, 0.3119, 0.6125], ["O", 0.4285, 0.808, 0.9661], ["O", 0.3126, 0.0574, 0.5744], ["O", 0.1941, 0.6479, 0.4855], ["O", 0.5463, 0.0338, 0.6065], ["O", 0.4086, 0.5748, 0.9146], ["O", 0.9715, 0.2171, 0.7928], ["O", 0.3376, 0.6135, 0.6818], ["O", 0.8122, 0.1431, 0.7161], ["O", 0.1147, 0.9568, 0.6153], ["Hf", 0.2051, 0.956, 0.5432], ["O", 0.3329, 0.008, 0.9361], ["O", 0.1276, 0.5893, 0.617], ["Hf", 0.0029, 0.6271, 0.9109], ["O", 0.5477, 0.0349, 0.5134], ["O", 0.9668, 0.2533, 0.9472], ["O", 0.7843, 0.697, 0.7173], ["O", 0.2838, 0.9519, 0.8147], ["O", 0.0903, 0.1444, 0.7124], ["O", 0.5142, 0.7279, 0.7169], ["O", 0.733, 0.7464, 0.7983], ["Hf", 0.3466, 0.271, 0.8056], ["O", 0.5993, 0.605, 0.9743], ["O", 0.3203, 0.2928, 0.5063], ["O", 0.9461, 0.3603, 0.6114], ["O", 0.981, 0.9945, 0.8101], ["Hf", 0.5216, 0.9674, 0.9311], ["O", 0.0188, 0.5149, 0.5289], ["O", 0.7661, 0.069, 0.8188], ["O", 0.9397, 0.0954, 0.6407], ["O", 0.0917, 0.0887, 0.8847], ["O", 0.2268, 0.4023, 0.9327], ["Hf", 0.5994, 0.46, 0.8119], ["O", 0.574, 0.0818, 0.8894], ["O", 0.9196, 0.8243, 0.6145], ["O", 0.02, 0.9545, 0.5333], ["O", 0.5698, 0.3537, 0.865], ["Hf", 0.6443, 0.1115, 0.5573], ["O", 0.4955, 0.4839, 0.5174], ["O", 0.7114, 0.4431, 0.575], ["O", 0.5205, 0.7488, 0.5579], ["O", 0.8743, 0.9856, 0.8877], ["O", 0.1531, 0.1036, 0.4983], ["Hf", 0.4192, 0.005, 0.7724], ["Hf", 0.9499, 0.071, 0.7501], ["Hf", 0.2383, 0.266, 0.7058], ["O", 0.1709, 0.7759, 0.5649], ["Hf", 0.2554, 0.522, 0.8819], ["O", 0.8582, 0.921, 0.9857], ["O", 0.7216, 0.3244, 0.6841], ["O", 0.8718, 0.3736, 0.4901], ["Hf", 0.6138, 0.3577, 0.6301], ["O", 0.7043, 0.6986, 0.5971], ["O", 0.3258, 0.8944, 0.4953], ["Hf", 0.6415, 0.1819, 0.8433], ["Sc", 0.7707, 0.4858, 0.7151], ["O", 0.5969, 0.4938, 0.698], ["O", 0.7528, 0.5061, 0.7832], ["O", 0.9851, 0.5058, 0.7834], ["O", 0.1952, 0.8108, 0.6732], ["O", 0.9526, 0.7552, 0.9506], ["O", 0.1916, 0.8442, 0.8886], ["O", 0.4447, 0.4053, 0.7807], ["O", 0.2805, 0.1269, 0.6646], ["Hf", 0.9339, 0.135, 0.8542], ["Hf", 0.0888, 0.7703, 0.6254], ["O", 0.0311, 0.9311, 0.7172], ["O", 0.9934, 0.7464, 0.7924], ["Hf", 0.8059, 0.716, 0.6497], ["Hf", 0.3997, 0.3687, 0.5524], ["Hf", 0.3341, 0.7525, 0.9145], ["O", 0.9243, 0.1563, 0.5456], ["O", 0.4623, 0.8415, 0.882], ["Hf", 0.0641, 0.3687, 0.8065], ["O", 0.1519, 0.3992, 0.6674], ["Hf", 0.8395, 0.3289, 0.556], ["Hf", 0.9226, 0.9974, 0.5886], ["O", 0.6471, 0.2791, 0.7797], ["O", 0.4781, 0.1388, 0.8125], ["Sc", 0.9466, 0.7831, 0.7325], ["O", 0.5007, 0.4894, 0.6078], ["O", 0.681, 0.8448, 0.6648], ["O", 0.8193, 0.5389, 0.6521], ["O", 0.5944, 0.0919, 0.9802], ["Hf", 0.5716, 0.7456, 0.837], ["O", 0.322, 0.9401, 0.7193], ["O", 0.5316, 0.223, 0.6673], ["O", 0.7128, 0.2368, 0.5175], ["O", 0.9331, 0.3855, 0.7004], ["O", 0.5198, 0.6094, 0.7888], ["Hf", 0.5923, 0.8572, 0.603], ["Hf", 0.596, 0.5931, 0.5602], ["O", 0.3459, 0.169, 0.7493], ["Hf", 0.9973, 0.4912, 0.6534], ["O", 0.4989, 0.3381, 0.9546], ["Hf", 0.8739, 0.2457, 0.6609], ["Hf", 0.8285, 0.8948, 0.8239], ["O", 0.8931, 0.7468, 0.869], ["Hf", 0.457, 0.5396, 0.7284], ["O", 0.527, 0.2526, 0.5787], ["O", 0.436, 0.8442, 0.6322], ["O", 0.1486, 0.1495, 0.9749], ["O", 0.2857, 0.193, 0.864], ["Hf", 0.2489, 0.021, 0.8744], ["Sc", 0.1658, 0.7647, 0.8313], ["Hf", 0.8141, 0.8555, 0.9218], ["O", 0.1051, 0.6061, 0.8568], ["O", 0.6188, 0.581, 0.8647], ["O", 0.6918, 0.8516, 0.8686], ["O", 0.7491, 0.2319, 0.6071], ["O", 0.1865, 0.6293, 0.9379], ["Hf", 0.4092, 0.1448, 0.6193], ["O", 0.0219, 0.311, 0.8689], ["Hf", 0.1662, 0.9957, 0.6804]]}, "structure_after_r2scan": {"lattice_angstrom": [[11.347, 0.0, 0.0], [0.0, 11.347, 0.0], [0.0, 0.0, 30.367]], "sites_fractional": [["Al", 0.9964, 0.091, 0.5021], ["Ga", 0.2357, 0.2198, 0.4647], ["Al", 0.9784, 0.4802, 0.4756], ["Ga", 0.259, 0.7717, 0.454], ["Al", 0.4545, 0.9761, 0.4761], ["Ga", 0.7613, 0.2744, 0.4612], ["Al", 0.5355, 0.5331, 0.4656], ["Ga", 0.7268, 0.7232, 0.4532], ["As", 0.1214, 0.3745, 0.4257], ["As", 0.3754, 0.1137, 0.4197], ["As", 0.1099, 0.8908, 0.4218], ["As", 0.3902, 0.6312, 0.4184], ["As", 0.6201, 0.381, 0.4186], ["As", 0.8839, 0.1242, 0.429], ["As", 0.6127, 0.8811, 0.4245], ["As", 0.8881, 0.6214, 0.4213], ["Al", 0.0012, 0.2499, 0.3763], ["Ga", 0.2437, 0.9945, 0.3734], ["Al", 0.0082, 0.7562, 0.374], ["Ga", 0.2512, 0.4997, 0.3764], ["Al", 0.4961, 0.2466, 0.3741], ["Ga", 0.7525, 0.0014, 0.3773], ["Al", 0.505, 0.7543, 0.3713], ["Ga", 0.7525, 0.5013, 0.3728], ["As", 0.1246, 0.125, 0.327], ["As", 0.3754, 0.375, 0.327], ["As", 0.1246, 0.625, 0.327], ["As", 0.3754, 0.875, 0.327], ["As", 0.6246, 0.125, 0.327], ["As", 0.8754, 0.375, 0.327], ["As", 0.6246, 0.625, 0.327], ["As", 0.8754, 0.875, 0.327], ["Al", 0.0, 0.0, 0.2803], ["Ga", 0.25, 0.25, 0.2803], ["Al", 0.0, 0.5, 0.2803], ["Ga", 0.25, 0.75, 0.2803], ["Al", 0.5, 0.0, 0.2803], ["Ga", 0.75, 0.25, 0.2803], ["Al", 0.5, 0.5, 0.2803], ["Ga", 0.75, 0.75, 0.2803], ["As", 0.1246, 0.375, 0.2335], ["As", 0.3754, 0.125, 0.2335], ["As", 0.1246, 0.875, 0.2335], ["As", 0.3754, 0.625, 0.2335], ["As", 0.6246, 0.375, 0.2335], ["As", 0.8754, 0.125, 0.2335], ["As", 0.6246, 0.875, 0.2335], ["As", 0.8754, 0.625, 0.2335], ["Al", 0.0, 0.25, 0.1868], ["Ga", 0.25, 0.0, 0.1868], ["Al", 0.0, 0.75, 0.1868], ["Ga", 0.25, 0.5, 0.1868], ["Al", 0.5, 0.25, 0.1868], ["Ga", 0.75, 0.0, 0.1868], ["Al", 0.5, 0.75, 0.1868], ["Ga", 0.75, 0.5, 0.1868], ["As", 0.1246, 0.125, 0.1401], ["As", 0.3754, 0.375, 0.1401], ["As", 0.1246, 0.625, 0.1401], ["As", 0.3754, 0.875, 0.1401], ["As", 0.6246, 0.125, 0.1401], ["As", 0.8754, 0.375, 0.1401], ["As", 0.6246, 0.625, 0.1401], ["As", 0.8754, 0.875, 0.1401], ["Al", 0.001, 0.0016, 0.092], ["Ga", 0.246, 0.2584, 0.091], ["Al", 0.9953, 0.5045, 0.0913], ["Ga", 0.2506, 0.7472, 0.0894], ["Al", 0.4935, 0.0034, 0.0937], ["Ga", 0.7538, 0.2517, 0.0951], ["Al", 0.4943, 0.4972, 0.0912], ["Ga", 0.7497, 0.7485, 0.096], ["As", 0.111, 0.3773, 0.0416], ["As", 0.383, 0.1406, 0.0451], ["As", 0.1337, 0.8873, 0.04], ["As", 0.3614, 0.6076, 0.0404], ["As", 0.6281, 0.3697, 0.0484], ["As", 0.8679, 0.1251, 0.0472], ["As", 0.6098, 0.8599, 0.0534], ["As", 0.8714, 0.6369, 0.0439], ["Al", 0.0185, 0.2142, 0.9992], ["Ga", 0.2538, 0.0383, 0.9945], ["Al", 0.9554, 0.8123, 0.0045], ["Ga", 0.213, 0.501, 0.9839], ["Al", 0.5321, 0.2357, 0.9948], ["Ga", 0.7196, 0.9956, 0.0085], ["Al", 0.5152, 0.7197, 0.0013], ["Ga", 0.7227, 0.5186, 0.0027], ["Hf", 0.5616, 0.4742, 0.9215], ["O", 0.7943, 0.2464, 0.8751], ["O", 0.231, 0.406, 0.837], ["O", 0.3589, 0.4008, 0.6965], ["O", 0.5768, 0.0225, 0.7324], ["Hf", 0.2881, 0.4813, 0.639], ["O", 0.9815, 0.4929, 0.9474], ["O", 0.1885, 0.3208, 0.7664], ["Hf", 0.37, 0.7933, 0.6862], ["O", 0.7327, 0.4409, 0.9456], ["Hf", 0.6522, 0.8373, 0.7359], ["O", 0.8872, 0.5157, 0.8701], ["Hf", 0.8672, 0.6133, 0.816], ["O", 0.8193, 0.9174, 0.7525], ["O", 0.3163, 0.6825, 0.8496], ["O", 0.5263, 0.866, 0.7886], ["O", 0.9831, 0.6845, 0.6753], ["O", 0.6595, 0.8818, 0.9538], ["O", 0.7443, 0.9756, 0.5752], ["O", 0.2849, 0.506, 0.5692], ["Hf", 0.1595, 0.6088, 0.5449], ["Sc", 0.1438, 0.25, 0.9149], ["Hf", 0.6348, 0.1906, 0.7234], ["Hf", 0.8767, 0.3779, 0.9138], ["O", 0.647, 0.624, 0.491], ["O", 0.326, 0.3151, 0.613], ["O", 0.4282, 0.8112, 0.968], ["O", 0.3081, 0.0586, 0.5755], ["O", 0.1987, 0.6526, 0.4869], ["O", 0.5428, 0.0392, 0.6072], ["O", 0.4091, 0.5768, 0.915], ["O", 0.9682, 0.2205, 0.793], ["O", 0.334, 0.6162, 0.6821], ["O", 0.8082, 0.1469, 0.7164], ["O", 0.1071, 0.9616, 0.618], ["Hf", 0.2042, 0.96, 0.5417], ["O", 0.3326, 0.0123, 0.9369], ["O", 0.125, 0.5943, 0.6177], ["Hf", 0.0026, 0.6295, 0.9107], ["O", 0.5457, 0.0387, 0.5143], ["O", 0.9664, 0.2544, 0.9475], ["O", 0.7805, 0.6994, 0.7174], ["O", 0.2812, 0.9484, 0.8164], ["O", 0.0861, 0.1481, 0.7125], ["O", 0.5116, 0.7294, 0.717], ["O", 0.7273, 0.7486, 0.7979], ["Hf", 0.3425, 0.2736, 0.8058], ["O", 0.5997, 0.6074, 0.9749], ["O", 0.319, 0.2935, 0.5072], ["O", 0.9424, 0.3654, 0.6118], ["O", 0.9799, 0.9983, 0.8097], ["Hf", 0.5217, 0.9711, 0.9326], ["O", 0.0138, 0.5248, 0.5291], ["O", 0.7644, 0.0697, 0.8192], ["O", 0.9302, 0.0982, 0.6415], ["O", 0.0905, 0.0886, 0.8854], ["O", 0.2265, 0.4045, 0.9323], ["Hf", 0.5959, 0.4609, 0.8117], ["O", 0.5734, 0.0821, 0.8894], ["O", 0.9151, 0.8276, 0.614], ["O", 0.0173, 0.9597, 0.534], ["O", 0.5683, 0.3557, 0.8653], ["Hf", 0.6404, 0.1175, 0.5581], ["O", 0.4918, 0.488, 0.5176], ["O", 0.7069, 0.4497, 0.5765], ["O", 0.5151, 0.7539, 0.559], ["O", 0.8757, 0.9841, 0.8873], ["O", 0.151, 0.1082, 0.4991], ["Hf", 0.4167, 0.0076, 0.7731], ["Hf", 0.946, 0.0748, 0.75], ["Hf", 0.234, 0.2692, 0.7061], ["O", 0.1671, 0.7823, 0.5653], ["Hf", 0.2553, 0.5256, 0.8818], ["O", 0.8589, 0.9234, 0.9854], ["O", 0.7189, 0.3284, 0.6852], ["O", 0.8696, 0.3781, 0.4909], ["Hf", 0.6085, 0.365, 0.6316], ["O", 0.7007, 0.704, 0.5969], ["O", 0.3257, 0.8985, 0.4951], ["Hf", 0.6406, 0.1828, 0.8438], ["Sc", 0.7686, 0.49, 0.7147], ["O", 0.5922, 0.4949, 0.6952], ["O", 0.7494, 0.5064, 0.7827], ["O", 0.9845, 0.5121, 0.7841], ["O", 0.1931, 0.8136, 0.6735], ["O", 0.9518, 0.7555, 0.951], ["O", 0.194, 0.8453, 0.8904], ["O", 0.4408, 0.4065, 0.7807], ["O", 0.2792, 0.1288, 0.6659], ["Hf", 0.9323, 0.1352, 0.8545], ["Hf", 0.0851, 0.7764, 0.6257], ["O", 0.0291, 0.9339, 0.7184], ["O", 0.9789, 0.7545, 0.7941], ["Hf", 0.8016, 0.7209, 0.6493], ["Hf", 0.3965, 0.3728, 0.5525], ["Hf", 0.3365, 0.7527, 0.9166], ["O", 0.9204, 0.1612, 0.5468], ["O", 0.4638, 0.8423, 0.8839], ["Hf", 0.0601, 0.3716, 0.8067], ["O", 0.1473, 0.4016, 0.6676], ["Hf", 0.8348, 0.3357, 0.5566], ["Hf", 0.9188, 0.0015, 0.5891], ["O", 0.6431, 0.2803, 0.7802], ["O", 0.4736, 0.1406, 0.8135], ["Sc", 0.942, 0.7865, 0.7327], ["O", 0.4941, 0.4947, 0.608], ["O", 0.6774, 0.8485, 0.6653], ["O", 0.8161, 0.5438, 0.6518], ["O", 0.5937, 0.0952, 0.9811], ["Hf", 0.5692, 0.748, 0.8375], ["O", 0.3191, 0.9401, 0.7211], ["O", 0.5283, 0.2271, 0.6681], ["O", 0.7085, 0.2435, 0.5186], ["O", 0.9291, 0.3927, 0.701], ["O", 0.5176, 0.6097, 0.7881], ["Hf", 0.5896, 0.8632, 0.6032], ["Hf", 0.5911, 0.598, 0.5606], ["O", 0.339, 0.1698, 0.7505], ["Hf", 0.9944, 0.4958, 0.6534], ["O", 0.4997, 0.3413, 0.9552], ["Hf", 0.8691, 0.2505, 0.6608], ["Hf", 0.8307, 0.893, 0.8238], ["O", 0.8878, 0.7434, 0.8703], ["Hf", 0.4544, 0.5413, 0.7275], ["O", 0.5227, 0.2574, 0.5796], ["O", 0.435, 0.8493, 0.6338], ["O", 0.1489, 0.1529, 0.9756], ["O", 0.2821, 0.1948, 0.8643], ["Hf", 0.2479, 0.023, 0.8757], ["Sc", 0.1748, 0.7724, 0.8323], ["Hf", 0.8134, 0.8557, 0.9218], ["O", 0.1079, 0.6129, 0.8571], ["O", 0.6181, 0.5825, 0.8641], ["O", 0.6919, 0.8518, 0.8685], ["O", 0.7445, 0.2389, 0.6081], ["O", 0.1871, 0.631, 0.9383], ["Hf", 0.4047, 0.1491, 0.6197], ["O", 0.0213, 0.3108, 0.8691], ["Hf", 0.1645, 0.9981, 0.6817]]}, "definitions": "The barrier for holes is the channel's valence edge less the insulator's, and that for electrons is the insulator's conduction edge less the channel's. By our own rule, the glass's valence edge passes over one filled level for every 20 anions, which in oxides usually puts it 0.2 to 0.7 eV under the highest, and with nitrogen can put it further. Its conduction edge passes over up to as many empty levels that are spread over fewer than ten atoms.", "run_times": ["r²SCAN and HSE06 on the channel's crystal in our DFT code (8 atoms): 41 s on 16 vCPUs (AMD EPYC).", "melt, quench and vibrations of the glass with PET-MAD, 6 runs (106 atoms): 2,211 to 2,326 s each on 4 vCPUs (AMD EPYC).", "r²SCAN relaxation of the glass in our DFT code, 6 runs (106 atoms): 157 to 809 s each on 16 vCPUs (AMD EPYC, Intel Xeon).", "levels of the glass in our DFT code, once with HSE06 and twice with dielectric-dependent PBE0, 6 runs (106 atoms): 526 to 819 s each on 16 vCPUs (AMD EPYC, Intel Xeon).", "melt and quench of the insulator on the channel with PET-MAD, 10 runs (227 atoms): 1,003 to 1,336 s each on 16 vCPUs (AMD EPYC).", "r²SCAN relaxation of the stack in our DFT code, 10 runs (227 atoms): 254 to 584 s each on 16 vCPUs (Intel Xeon)."]}